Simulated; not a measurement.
{"formula": "AgScUSe4", "space_group": "Imma", "property": "effective masses", "method": {"name": "r²SCAN+rVV10 without spin–orbit coupling or phonons, as the bare bands' conductivity masses, averaged over each edge's carriers at 300 K", "program": "The DFT code and BoltzTraP2 26.3.1"}, "notes": ["A carrier's mass is the harmonic mean over directions.", "The distance to the next band is the least at one k-point, among the states within 0.1 eV of the edge.", "The masses are averaged over magnetic domains.", "The moments are held in their order, which a real crystal may have lost at 300 K. Another order, even of nearly the same energy, can halve or double a heavy mass.", "In reality an actinide's 5f bands are much changed by spin–orbit coupling and by correlation, which are left out, so the figures for any edge that is made of them are only a rough guide.", "The remaining notes are on the crystal's structure and ground state.", "A partly filled 5f shell has several states in r²SCAN, and a calculation can end in one that is up to 0.1 eV per atom above the lowest, with another gap and another ranking of the magnetic orders.", "The ground state's moments on uranium are the spins alone, without the orbital moments that spin–orbit coupling brings. The real moments on uranium, and their order, may be quite different, or they may vanish.", "r²SCAN puts the filled 5f levels of uranium too high and the empty ones too low, so the real gap may be much wider than r²SCAN's.", "With spin–orbit coupling a gap in r²SCAN+rVV10 is usually too narrow, so it needn't be nearer the real one than the gap without.", "r²SCAN+rVV10 can choose the wrong magnetic order, or give one to a crystal that really has none."], "caution": "Some of these results are doubtful; see the notes after them.", "structure": {"cell": {"a": 7.886, "b": 8.46, "c": 11.2}, "sites": [["Ag", "4e", 0, 0.25, 0.6478], ["Sc", "4c", 0.25, 0.25, 0.25], ["U", "4a", 0, 0, 0], ["Se", "8h", 0, 0.03, 0.2508], ["Se", "8i", 0.2415, 0.25, 0.0079]], "relaxed_in": "r²SCAN+rVV10", "starting_structure": "a calculated one from the Alexandria database"}, "values": {"electron_mass_mₑ": 5.2, "electron_masses_by_direction_mₑ": {"along c": 3.8, "along b": 5.5, "along a": 7.2}, "electron_density_of_states_mass_mₑ": 7.0, "effective_density_of_conduction_states_at_300_K_per_cm3": 4.7e+20, "distance_to_the_next_conduction_band_of_its_spin_eV": 0.0, "hole_mass_mₑ": 1.8, "hole_masses_by_direction_mₑ": {"along b": 0.81, "along c": 3.7, "along a": 7.2}, "hole_density_of_states_mass_mₑ": 2.2, "effective_density_of_valence_states_at_300_K_per_cm3": 8e+19, "distance_to_the_next_valence_band_of_its_spin_eV": 0.18}, "ground_state": {"method": "r²SCAN+rVV10", "program": "dft", "energy_above_hull_meV_per_atom": 17, "magnetic_order": "antiferromagnetic"}, "notes_on_the_results": {"notes": ["Spin–orbit coupling, which is left out, takes much of r²SCAN+rVV10's gap, so the real masses may be far from these, and even several times lighter.", "HSE06 puts a band edge in another valley, so the masses may differ from these.", "The gap of these bands, 0.51 eV, is well under HSE06's, 1.75, so their edges may be other states than the real ones, or have other shapes.", "The magnetic cell is twice as large as the crystal's primitive cell. That folds the bands, so the next band can be the same one, brought from another wavevector."], "on_the_method": {"known_error": "We have no test on magnets or on bands as narrow as its electrons', whose masses depend strongly on the functional, and whose real carriers often hop as small polarons."}}, "run_times": {"this_property": ["r²SCAN+rVV10 single point with band energies, 7 runs (28 atoms, 144 k-points, spin-polarised): from 4.0 min (bands at 24 k-points) to 12 min (bands at 160 k-points) on 16 vCPUs (Intel Xeon), summing to 55 min.", "BoltzTraP2, band interpolation and Boltzmann transport (28 atoms, 18 bands, 331 irreducible k-points): 7 s on 4 vCPUs (AMD EPYC).", "Together these used 15 vCPU-hours."]}}